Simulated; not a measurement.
{"material": "amorphous SiO₂/largely crystalline HfO₂ with an oxide layer of 75% B and 25% Ce", "family": "dipole layers between amorphous silica and largely crystalline hafnia", "design": {"dopant": "B", "codopant": "Ce", "share": 25}, "added_cations_1e14_per_cm2": {"B": 5.44, "Ce": 1.81}, "method": "Learned potentials made this structure. NEP89 quenched the two films, and PET-MAD relaxed them, and then, with every mass set to 25 u, melted the middle of the stack at 5000 K, held it at 3200 K for 4.5 ps, cooled it to 1400 K in 9 ps and then to 100 K, and relaxed it. r²SCAN in our DFT code at 500 eV (PAW, Γ point, dipole correction) then relaxed it for up to 12 steps, towards 0.12 eV/Å. Atoms tagged 0 stayed where the potentials put them, and those tagged 2 moved as one body. The undoped stacks' and crystalline oxides' values were calculated beforehand in our DFT code, with the same PAW files. A threshold shift is the vacuum step of a blank, which is the same stack with a layer of HfO₂, less this stack's.", "check_against_measurements": {"summary": "This method missed its check against measured shifts twice. At first, against the stack with no layer, only three of La, Al, Y, Mg and Sc had the right sign, where four were asked. The blank was brought in after that, and Ti, Ta, Sr and three lanthanides were tried, the last with Y standing in for them in the melt. Differences between layers were then 0.32 V off (root mean square), where 0.25 was allowed and predicting no change gives 0.44. Against the blank, ten of the 11 shifts were too negative, and two of the three measured as positive weren't reproduced. The most negative shift was about twice the largest reported for it, and for the four new elements with negative measured shifts, differences were no better than predicting none. So the check supports a large change's direction, and not its size. Most measured doses are unknown, and two values are inferred from abstracts. The other elements, and the gap, thickness and energy, are unchecked.", "properties": {"threshold shift": {"bar": "missed, with differences between layers 0.32 V off, where 0.25 was allowed and predicting no change gives 0.44, and two of three measured positive shifts not reproduced", "least_change_taken_as_resolved": "0.75 V"}}}, "limits": "There is no silicon channel, gate metal or fixed charge, and the layer was put at the interface by hand. The potentials have no explicit long-range electrostatics. PET-MAD's energies favour large dipoles more than r²SCAN's do, so it probably exaggerates differences between layers. The slab's free faces can set its gap. The melt's height is fixed by an assumed volume for each oxide, which the added thickness mostly repeats.", "zero_of_the_shifts": "The blank only adds HfO₂ to HfO₂, which should shift nothing, yet its vacuum step lies 0.26 ± 0.05 V from that of the stack with no layer, for an unknown cause. So the zero of these shifts is unsure by about that much, and those from the blank were mostly more negative than the measured ones.", "cells": 122, "threshold_shift_V": {"mean": -0.508, "standard_error": 0.073}, "added_thickness_angstrom": {"mean": 2.404, "standard_error": 0.026}, "slab_gap_r2SCAN_plus_HSE06_opening_eV": {"mean": 2.75, "standard_error": 0.056}, "energy_per_cation_from_crystalline_oxide_eV": {"mean": 0.256, "standard_error": 0.033}, "single_cells_shifts_V": [-1.71, -0.41, -1.25, -1.06, -0.39, -1.04, -2.19, 0.28, -1.8, -0.37, 0.81, -0.54, 0.82, -0.49, 0.18, -1.87, -0.23, -1.62, -0.37, -0.62, -0.76, -0.37, -0.92, -0.52, 0.0, -2.17, -0.33, -1.1, -0.07, -1.02, 0.28, -1.21, 0.19, 1.1, -0.07, -1.01, 0.51, -1.61, -0.83, 0.1, -0.18, -0.11, -0.84, 0.12, 1.19, -0.08, 0.57, 0.08, -1.13, -1.91, -1.33, -3.67, -0.4, 0.25, 0.13, -0.41, -0.28, -0.29, 0.1, -1.38, -1.13, -0.19, -0.0, 0.18, 0.05, -0.49, -0.7, -1.09, -0.56, 1.4, -0.64, 0.17, -0.2, -0.37, -1.06, -1.66, -0.87, -0.33, 0.03, -0.91, -1.55, -0.58, -2.22, -1.68, -0.68, -0.74, -1.01, -1.42, -0.29, 0.0, 0.82, 0.32, -0.84, 0.73, -1.22, -0.93, -1.66, -0.03, 0.87, -0.15, -0.58, 0.06, -0.08, -0.3, -0.38, -0.49, -0.5, -0.59, 0.71, -0.49, -1.48, -1.77, -0.32, -0.18, -0.45, -0.14, 0.69, 0.29, -1.18, -0.55, 0.2, -0.64], "report": "Means over 122 cells, each ± its standard error. Learned potentials melted, quenched and relaxed them, and r²SCAN relaxed their middles further.\nLeft out: 4 because the gap was under 0.2 eV; 1 because an atom of the melt reached an outer face; 1 because the run crashed or passed its time limit.\nThreshold shift from the blank: −0.51 ± 0.07 V. Single cells scatter by 0.81 V, with quartiles of −1.02, −0.41 and +0.00 V.\nThat is a dipole of −0.19 ± 0.03 D for each added cation, counted positive where the hafnia's side is positive.\nFrom the stack with no layer, the shift would be −0.24 ± 0.08 V. The check against measurements didn't settle which zero is better.\nFormal ionic charges on the same atoms, with no electronic screening, would give −1.10 ± 0.30 V from the blank.\nIn 3 of the cells, HSE06 at fixed atoms moves the shift by −0.05 ± 0.03 V. That isn't included.\nNo measured shift was compared for B.\nNo measured shift was compared for Ce.\nB: effective coordination number 3.0, with B–O bonds of 1.37 Å. Of its oxygens, 27% also bind Si and 58% Hf. Its depths have a standard deviation of 2.0 Å.\nCe: effective coordination number 4.6, with Ce–O bonds of 2.20 Å. Of its oxygens, 31% also bind Si and 58% Hf. Its depths have a standard deviation of 1.9 Å.\nAgainst the stack with no layer, Si–O–Si bridges change by −1.1 ± 0.2 a cell, and oxygens on just one Si by +2.3 ± 0.4. Against the blank, whose HfO₂ itself opens about two bridges, they change by +1.0 ± 0.2 and −1.8 ± 0.4.\nThickness added to the stack with no layer: +2.40 ± 0.03 Å. The melt was held 2.29 Å taller, by an assumed 31.6 Å³ for each added cation with its oxygen, so this thickness mostly repeats an input.\nGap of the whole slab: 2.75 ± 0.06 eV, against 5.09 in the blank. It is r²SCAN's mean of 1.26 eV, plus the 1.48 eV that HSE06 adds in 3 of the cells.\nIn r²SCAN the highest filled state lies 94% on O, with 46% in the two unmelted outer layers. In r²SCAN the lowest empty state lies 95% on Ce, with 0% in the two unmelted outer layers. A state's shares are as our DFT code divides it among the atoms, and another division would give other shares.\nEnergy to take in a cation from B₂O₃ (space group 152, relaxed in r²SCAN in VASP) and CeO₂ (space group 225, relaxed in r²SCAN in VASP): +0.26 ± 0.03 eV. It includes what the fast quench leaves in the glass.\nr²SCAN's root mean square force on the melted atoms was 0.24 eV/Å before it relaxed them. The largest force left in a cell has a median of 0.10 eV/Å, and is at most 1.95.", "run_times": ["melt and quench of 2 cells with the learned potential PET-MAD, 64 runs (165 atoms): 2,127 to 4,550 s each on 4 vCPUs (AMD EPYC, Intel Xeon).", "r²SCAN relaxation in our DFT code, 126 runs (165 atoms): 375 to 9,217 s each on 16 vCPUs (AMD EPYC, Intel Xeon).", "HSE06 single point in our DFT code, 3 runs (165 atoms): 893 to 955 s each on 16 vCPUs (Intel Xeon).", "r²SCAN relaxation in our DFT code, with no result as it passed its time limit: 21,604 s on 16 vCPUs (Intel Xeon)."]}